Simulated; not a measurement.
{"material": "Hf0.5Zr0.5O2 with La on 6.25% of the cation sites and compensating vacancies on 1.56% of the O sites, as a (001) film at +1% biaxial strain", "wanted": "its permittivity, stiffness and piezoelectric constants", "series": ["Hf0.5Zr0.5O2 with 2 X on cation sites and 1 anion vacancy, in a cell of 32 formula units, as a (001) film at +1% strain: the element X changes", "Hf0.5Zr0.5O2 with 2 La on cation sites and 1 anion vacancy, in a cell of 32 formula units, as a (001) film: the strain changes", "Fluorite oxides with 2 La on cation sites and 1 anion vacancy, in a cell of 32 formula units, as a (001) film at +1% strain: the host changes"], "method": "Plane-wave PAW DFT in our DFT code, at 0 K, in a neutral periodic cell of 32 formula units, Hf15Zr15La2O63, with a smooth cutoff centred at 570 eV (510 in HSE06). Structures were searched with the learned potential PET-MAD, and relaxed on the forces of r²SCAN+rVV10. The cations are in one fixed quasi-random arrangement. Vacancies and guest anions are on the lowest sites that a search of each stress-free phase found. The search for the tetragonal phase leans against forms in which Hf and Zr lose their eighth bond, so such a form can lie lower. The film is a bulk cell with no surfaces, whose plane is held at this strain from the same composition's stress-free polar phase (positive is tensile). It can stretch and shear out of that plane. The other phases are clamped to that plane, each in the lowest of the orientations that fit it best. One that wasn't found may last in an orientation that fits less well. Values in r²SCAN, PBEsol and LDA are each relaxed again in that functional, on its own lattice. Gaps are between the last filled and the first empty level on four k-points that include Γ, after a search for lower electronic states, and HSE06's are on the r²SCAN+rVV10 structures. Optical permittivities and Born charges are by perturbation theory, on k-points that our DFT code refines. The ions' harmonic response, the stiffness and the Berry phases are by finite differences on the k-point (¼, ¼, ¼).", "definitions": "Permittivities are relative and at fixed strain, stiffnesses are at fixed field, and piezoelectric constants are the proper ones. All are those of one domain, with no part from moving walls, hopping defects or a change of phase. Axes 1, 2 and 3 are x, y and z, which lie along or near each cell's a, b and c. In the polar phase a is the long axis, and c points along the polarisation as counted from the fluorite structure. The tetragonal phase has a cell like the fluorite's, and its fourfold axis is that of its largest shift, which is usually a. d33f is along the normal of the film, with the plane across it clamped. A mean is a third of the trace. Stiffnesses are the slopes of the stress in the strained state, and C13 is that of σ3. The effective polar frequency is that at which one vibration with all the Born charges' strength would give the ions' part of the permittivity. The shifts are means along axis 3, for a field or a strain along it, and linearity is tested only there. Coordinations are Hoppe's effective ones.", "known_errors": ["Mean errors of r²SCAN+rVV10 against measurements at room temperature, with marks that were set beforehand: monoclinic and polar fluorites' static permittivity, 17% on 4 values (mark 25%); bulk yttria-stabilised zirconia's static permittivity, 21% on 4 values (mark 20%) and 44% on 1 change with doping, which misses; doped tetragonal and cubic films' static permittivity, 41% on 6 values (mark 25%), which misses; yttria-stabilised zirconia's optical permittivity, 9% on 1 value (mark 10%).", "For HfO2 and its alloys alone, the sizes were off by these amounts: static permittivity −31 to +145% (8 values).", "For ZrO2 and its alloys alone, the sizes were off by these amounts: static permittivity −11 to +27% (6 values); optical permittivity +9% (1 value).", "Laboratories differ by up to about half on these permittivities. Stiffnesses, piezoelectric constants, strained films and uncompensated vacancies weren't checked against measurements.", "Against denser k-meshes, in one or two doped cells, the semilocal permittivities, stiffnesses and e33 moved by 0.2% at most, and the shears' e by under 2%, but the one k-point splits tetragonal HfO2's two equal principal values by up to 6%.", "In 16 polar cells VASP, along our DFT code's patterns of shifts, differed on average by 2.9% in the ions' part of ε33, 3.7% in e33 and 0.6% in C33.", "In 3 doped hafnias, the standard deviation between two or three quasi-random arrangements was 0 to 2% in the monoclinic phase's mean static permittivity, 1 to 5% in the polar one's, 18 to 39% in the tetragonal one's and 7 to 43% in e33.", "In 5 doped zirconias, the standard deviation between two or three quasi-random arrangements was 0 to 1% in the monoclinic phase's mean static permittivity, 1 to 10% in the polar one's, 2 to 7% in the tetragonal one's and 3 to 32% in e33."], "phases": {"polar orthorhombic (Pca2₁)": {"mean_static_permittivity": {"r²SCAN+rVV10": 24.9, "r²SCAN": 25.9, "PBEsol": 26.3, "LDA": 24.5}, "static_permittivity_normal_to_the_film": {"r²SCAN+rVV10": 26.3, "r²SCAN": 27.4, "PBEsol": 27.3, "LDA": 25.4}, "static_permittivity_11_22_33": {"r²SCAN+rVV10": [21.8, 26.6, 26.3], "r²SCAN": [22.5, 28.0, 27.4], "PBEsol": [23.0, 28.6, 27.3], "LDA": [21.6, 26.5, 25.4]}, "mean_optical_permittivity": {"r²SCAN+rVV10": 4.85, "r²SCAN": 4.82, "PBEsol": 5.28, "LDA": 5.29}, "e33_C_per_m2": {"r²SCAN+rVV10": -1.81, "r²SCAN": -1.71, "PBEsol": -1.73, "LDA": -1.88}, "e31_C_per_m2": {"r²SCAN+rVV10": -2.15, "r²SCAN": -2.56, "PBEsol": -2.05, "LDA": -1.59}, "e32_C_per_m2": {"r²SCAN+rVV10": -1.82, "r²SCAN": -1.88, "PBEsol": -1.73, "LDA": -1.62}, "e15_C_per_m2": {"r²SCAN+rVV10": -0.46, "r²SCAN": -0.58, "PBEsol": -0.45, "LDA": -0.31}, "e24_C_per_m2": {"r²SCAN+rVV10": 0.53, "r²SCAN": 0.49, "PBEsol": 0.57, "LDA": 0.61}, "d33f_pm_per_V": {"r²SCAN+rVV10": -5.33, "r²SCAN": -5.02, "PBEsol": -5.26, "LDA": -5.55}, "C11_C22_C33_GPa": {"r²SCAN+rVV10": [307, 355, 348], "r²SCAN": [272, 350, 350], "PBEsol": [297, 343, 337], "LDA": [343, 363, 347]}, "C23_C13_C12_GPa": {"r²SCAN+rVV10": [114, 93, 110], "r²SCAN": [112, 82, 96], "PBEsol": [113, 94, 109], "LDA": [122, 112, 131]}, "C44_C55_C66_GPa": {"r²SCAN+rVV10": [85, 73, 104], "r²SCAN": [82, 64, 97], "PBEsol": [79, 68, 98], "LDA": [84, 79, 109]}, "gap_eV": {"r²SCAN+rVV10": 3.9, "r²SCAN": 3.95, "PBEsol": 3.45, "LDA": 3.41, "HSE06": 4.97}, "lattice_constants_A": {"r²SCAN+rVV10": [5.334, 5.117, 5.078], "r²SCAN": [5.351, 5.128, 5.095], "PBEsol": [5.324, 5.111, 5.07], "LDA": [5.277, 5.072, 5.024]}, "what_explains_them_in_r²SCAN+rVV10": {"angles_deg": [89.7, 90.0, 90.0], "volume_per_cation_site_A3": 34.64, "density_g_per_cm3": 7.986, "by_element": {"La": {"coordination": 6.6, "bond_A": 2.401, "bader_charge_e": 2.14, "mean_born_charge_e": 4.29, "shift_against_O_pm_per_MV_per_cm": 1.0, "shift_against_O_pm_per_percent_of_strain": -2.17}, "Hf": {"coordination": 6.6, "bond_A": 2.139, "bader_charge_e": 2.73, "mean_born_charge_e": 5.23, "shift_against_O_pm_per_MV_per_cm": 0.89, "shift_against_O_pm_per_percent_of_strain": -1.22}, "Zr": {"coordination": 6.5, "bond_A": 2.147, "bader_charge_e": 2.68, "mean_born_charge_e": 5.29, "shift_against_O_pm_per_MV_per_cm": 0.94, "shift_against_O_pm_per_percent_of_strain": -1.25}, "O": {"coordination": 3.3, "bond_A": 2.148, "bader_charge_e": -1.36, "mean_born_charge_e": -2.64}}, "mean_stress_in_the_plane_GPa": 4.1, "anions'_mean_polar_shift_A": 0.267, "vacancies'_and_guest_anions'_sites": [{"what": "anion vacancy", "bonded_sites": ["Hf", "La", "Zr"], "nearest_dopant_A": 2.1}], "effective_polar_frequency_per_cm": 286, "ions'_part_of_the_permittivity_33": {"linear": 21.5, "between fields of ±1 MV/cm": 21.5}, "with_the_ions_clamped": {"e33_C_per_m2": 0.58, "C33_GPa": 413}, "ions'_part_of_e33_C_per_m2": {"linear": -2.39, "between strains of ±0.5%": -2.39}}}, "tetragonal (P4₂/nmc)": {"not_found": "It relaxed to a structure nearer to the polar phase. It ended 0.14 Å rms from the pure polar phase, with 0 atoms over 0.7 Å from its sites, and 11% of the way to the tetragonal phase."}, "monoclinic (P2₁/c)": {"orientation": "It has its long axis (when stress-free) along the film's normal and its twofold axis in the film's plane.", "mean_static_permittivity": {"r²SCAN+rVV10": 19.9, "r²SCAN": 20.5, "PBEsol": 20.9, "LDA": 19.6}, "static_permittivity_normal_to_the_film": {"r²SCAN+rVV10": 16.8, "r²SCAN": 17.3, "PBEsol": 17.4, "LDA": 16.3}, "static_permittivity's_principal_values": {"r²SCAN+rVV10": [16.4, 21.5, 21.9], "r²SCAN": [17.0, 22.1, 22.5], "PBEsol": [17.1, 22.5, 22.9], "LDA": [16.1, 21.0, 21.8]}, "mean_optical_permittivity": {"r²SCAN+rVV10": 4.74, "r²SCAN": 4.71, "PBEsol": 5.13, "LDA": 5.15}, "gap_eV": {"r²SCAN+rVV10": 4.0, "r²SCAN": 4.04, "PBEsol": 3.52, "LDA": 3.48, "HSE06": 5.05}, "lattice_constants_A": {"r²SCAN+rVV10": [5.334, 5.117, 5.238], "r²SCAN": [5.351, 5.128, 5.274], "PBEsol": [5.324, 5.111, 5.252], "LDA": [5.277, 5.072, 5.196]}, "what_explains_them_in_r²SCAN+rVV10": {"angles_deg": [98.5, 90.1, 90.0], "volume_per_cation_site_A3": 35.35, "density_g_per_cm3": 7.827, "by_element": {"La": {"coordination": 6.2, "bond_A": 2.37, "bader_charge_e": 2.14, "mean_born_charge_e": 4.31, "shift_against_O_pm_per_MV_per_cm": 0.69}, "Hf": {"coordination": 6.7, "bond_A": 2.136, "bader_charge_e": 2.72, "mean_born_charge_e": 5.15, "shift_against_O_pm_per_MV_per_cm": 0.49}, "Zr": {"coordination": 6.6, "bond_A": 2.148, "bader_charge_e": 2.68, "mean_born_charge_e": 5.22, "shift_against_O_pm_per_MV_per_cm": 0.49}, "O": {"coordination": 3.4, "bond_A": 2.148, "bader_charge_e": -1.35, "mean_born_charge_e": -2.61}}, "mean_stress_in_the_plane_GPa": 3.1, "vacancies'_and_guest_anions'_sites": [{"what": "anion vacancy", "bonded_sites": ["Hf", "La", "Zr"], "nearest_dopant_A": 2.1}], "effective_polar_frequency_per_cm": 324, "ions'_part_of_the_permittivity_33": {"linear": 12.2, "between fields of ±1 MV/cm": 12.2}}}}, "changes": {"from": "Hf0.5Zr0.5O2 with La on 6.25% of the cation sites and compensating vacancies on 1.56% of the O sites, as a (001) film at 0% biaxial strain", "the polar phase's static permittivity normal to the film": {"r²SCAN+rVV10": 0.7, "r²SCAN": 1.0, "PBEsol": 0.8, "LDA": 0.4, "methods_agree_on_the_sign": "yes"}, "the polar phase's e33, in C/m²": {"r²SCAN+rVV10": -0.28, "r²SCAN": -0.32, "PBEsol": -0.27, "LDA": -0.22, "methods_agree_on_the_sign": "yes"}, "the polar phase's d33 with its plane clamped, in pm/V": {"r²SCAN+rVV10": -0.98, "r²SCAN": -1.11, "PBEsol": -1.0, "LDA": -0.85, "methods_agree_on_the_sign": "yes"}, "the monoclinic phase's static permittivity normal to the film, with its long axis (when stress-free) along the film's normal and its twofold axis in the film's plane": {"r²SCAN+rVV10": 0.3, "r²SCAN": 0.4, "PBEsol": 0.4, "LDA": 0.2, "methods_agree_on_the_sign": "too close to tell"}}, "r²SCAN+rVV10_structure_of_the_polar_phase": {"cell_A": [[10.668, 0.0, 0.0], [0.0, 10.233, 0.0], [0.005, 0.048, 10.155]], "fractional_positions": {"La": "0.9941 0.9997 0.9952; 0.7537 0.5051 0.7517", "Hf": "0.9849 0.9905 0.5000; 0.0205 0.7559 0.2485; 0.9833 0.4908 0.4965; 0.0124 0.2598 0.7477; 0.7361 0.7605 0.4939; 0.7337 0.2560 0.4996; 0.4987 0.7636 0.7408; 0.5150 0.7572 0.2482; 0.4861 0.4894 0.0054; 0.4864 0.4879 0.5040; 0.5136 0.2521 0.7512; 0.2672 0.9912 0.2488; 0.2388 0.7531 0.9991; 0.2340 0.7574 0.4966; 0.2347 0.2625 0.0045", "Zr": "0.0201 0.7520 0.7444; 0.9894 0.4891 0.0007; 0.0170 0.2617 0.2546; 0.7641 0.9869 0.7429; 0.7660 0.9955 0.2570; 0.7398 0.7672 0.0197; 0.7656 0.4915 0.2490; 0.7329 0.2564 0.0017; 0.4849 0.9918 0.9984; 0.4835 0.9934 0.4974; 0.5152 0.2580 0.2516; 0.2597 0.9914 0.7505; 0.2658 0.4854 0.7480; 0.2688 0.4925 0.2536; 0.2337 0.2545 0.5001", "O": "0.8522 0.8395 0.8669; 0.8869 0.8527 0.6220; 0.8671 0.8579 0.3774; 0.8780 0.8462 0.1354; 0.9490 0.5877 0.8197; 0.8280 0.5984 0.5509; 0.9378 0.5874 0.3106; 0.8115 0.5852 0.0501; 0.8724 0.3398 0.8801; 0.8859 0.3543 0.6204; 0.8622 0.3582 0.3765; 0.8867 0.3625 0.1297; 0.9248 0.0881 0.7898; 0.8111 0.0827 0.5573; 0.9357 0.0914 0.3211; 0.8070 0.0968 0.0841; 0.6111 0.8579 0.8756; 0.6301 0.8854 0.6246; 0.6121 0.8889 0.3760; 0.6332 0.8990 0.1288; 0.5847 0.6446 0.5922; 0.6867 0.6631 0.3171; 0.5733 0.6542 0.0762; 0.6049 0.3766 0.8829; 0.6267 0.3775 0.6214; 0.6164 0.3953 0.3758; 0.6348 0.3916 0.1272; 0.6746 0.1424 0.8292; 0.5678 0.1502 0.5762; 0.6791 0.1594 0.3263; 0.5606 0.1576 0.0753; 0.3630 0.8552 0.8712; 0.3802 0.8569 0.6186; 0.3628 0.8555 0.3706; 0.3912 0.8561 0.1212; 0.4617 0.5909 0.8274; 0.3286 0.5961 0.5768; 0.4379 0.5938 0.3291; 0.3252 0.5923 0.0752; 0.3633 0.3583 0.8757; 0.3857 0.3541 0.6262; 0.3675 0.3587 0.3784; 0.3846 0.3554 0.1269; 0.4285 0.0871 0.8202; 0.3168 0.0912 0.5736; 0.4319 0.0908 0.3222; 0.3153 0.0884 0.0703; 0.1244 0.8747 0.8645; 0.1357 0.8916 0.6186; 0.1136 0.8917 0.3741; 0.1489 0.8797 0.1310; 0.1969 0.6490 0.8238; 0.0760 0.6525 0.5693; 0.1850 0.6570 0.3234; 0.0683 0.6602 0.0688; 0.1173 0.3871 0.8764; 0.1355 0.3903 0.6268; 0.1166 0.3932 0.3775; 0.1408 0.4048 0.1268; 0.1723 0.1489 0.8335; 0.0673 0.1576 0.5698; 0.1859 0.1565 0.3239; 0.0753 0.1808 0.0839"}}, "run_times": ["one phase's search with PET-MAD, and its r²SCAN+rVV10 relaxations in our DFT code, 6 runs (95 atoms): 694 to 3,458 s each on 4 vCPUs (AMD EPYC).", "one phase's r²SCAN+rVV10 relaxations in our DFT code as a clamped film, with starts and steps from PET-MAD, 3 runs (95 atoms): 114 to 1,027 s each on 8 vCPUs (AMD EPYC, Intel Xeon).", "r²SCAN+rVV10 relaxations and responses to fields and strains, for 2 phases, in our DFT code (95 atoms): 4,771 s on 16 vCPUs (AMD EPYC 9755).", "the phases relaxed again in r²SCAN, in our DFT code, with steps from PET-MAD (95 atoms): 162 s on 8 vCPUs (AMD EPYC).", "r²SCAN relaxations and responses to fields and strains, for 2 phases, in our DFT code (95 atoms): 8,575 s on 8 vCPUs (Intel Xeon).", "the phases relaxed again in PBEsol, in our DFT code, with steps from PET-MAD (95 atoms): 258 s on 8 vCPUs (Intel Xeon).", "PBEsol relaxations and responses to fields and strains, for 2 phases, in our DFT code (95 atoms): 2,426 s on 8 vCPUs (Intel Xeon).", "the phases relaxed again in LDA, in our DFT code, with steps from PET-MAD (95 atoms): 249 s on 8 vCPUs (AMD EPYC 9755).", "LDA relaxations and responses to fields and strains, for 2 phases, in our DFT code (95 atoms): 1,532 s on 8 vCPUs (AMD EPYC).", "HSE06 single points in our DFT code, with a search for lower electronic states (95 atoms): 959 s on 16 vCPUs (Intel Xeon)."]}